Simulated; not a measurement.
{"formula": "SrPtP", "space_group": "Pmc2_1", "property": "Bader charges", "method": {"name": "r²SCAN, with Bader's analysis of the density", "program": "our DFT code", "known_error": "In our tests on over 100 crystals, our DFT code's and VASP's mean charges of an element differed by 0.01 e in the median, and by about 0.3 e at most, in perchlorates, where our DFT code's match a calculation with all the electrons."}, "notes": ["Sites are numbered by element in the order of the structure's list, and are given only where an element's atoms differ by 0.05 e or more.", "A Bader charge is not an oxidation state: in a salt it's usually smaller, and in an alloy it also counts how the atoms share the space.", "Our own script averages the atoms' charges, and gives any maximum of the density on a bond between two like atoms of a non-metal or metalloid to those atoms.", "The values leave out spin–orbit coupling.", "The remaining notes are on the crystal's structure and ground state.", "With spin–orbit coupling a gap in r²SCAN is usually too narrow, so it needn't be nearer the real one than the gap without."], "caution": "The crystal's structure or ground state is in some doubt; see the notes after the results.", "values": {"mean_charges_e": {"Sr": 1.43, "Pt": -0.78, "P": -0.65}, "charges_of_unlike_sites_e": {"P1": -0.82, "P2": -0.49}, "mean_basin_volumes_Å3": {"Sr": 18.2, "Pt": 25.4, "P": 21.7}}, "structure": {"cell": {"a": 4.645, "b": 8.42, "c": 6.683}, "sites": [["Sr", "2a", 0, 0.0948, 0], ["Sr", "2a", 0, 0.3735, 0.4457], ["Pt", "2b", 0.5, 0.157, 0.6904], ["Pt", "2b", 0.5, 0.3372, 0.0748], ["P", "2b", 0.5, 0.1183, 0.3229], ["P", "2b", 0.5, 0.4248, 0.7504]], "relaxed_in": "r²SCAN", "starting_structure": "a calculated one from the Alexandria database"}, "ground_state": {"method": "r²SCAN", "program": "our DFT code", "energy_above_hull_meV_per_atom": 18, "magnetic_order": "none"}, "notes_on_the_results": {"notes": ["The remaining notes are on the crystal's structure and ground state.", "The crystal lies 18 meV per atom above another structure of this formula, one built by analogy with a form of BaPtP, in space group P2_13.", "In r²SCAN, a gap as narrow as this crystal's is often half the real one, or less."]}, "run_times": {"this_property": ["Our DFT code, r²SCAN single point with Bader charges (12 atoms, 144 k-points): 57 s on 4 vCPUs (Intel Xeon)."]}}